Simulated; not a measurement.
{"formula": "Rb2Cu(H2P2O7)2·2H2O", "space_group": "P-1", "property": "Bader charges", "method": {"name": "r²SCAN+U (U = 3 eV on Cu), with Bader's analysis of the density", "program": "our DFT code", "known_error": "In our tests on over 100 crystals, our DFT code's and VASP's mean charges of an element differed by 0.01 e in the median, and by about 0.3 e at most, in perchlorates, where our DFT code's match a calculation with all the electrons."}, "notes": ["Sites are numbered by element in the order of the structure's list, and are given only where an element's atoms differ by 0.05 e or more.", "A Bader charge is not an oxidation state: in a salt it's usually smaller, and in an alloy it also counts how the atoms share the space.", "Our own script averages the atoms' charges, and gives any maximum of the density on a bond between two like atoms of a non-metal or metalloid to those atoms.", "The remaining notes are on the crystal's structure and ground state.", "In our tests on ten oxides and oxychlorides of divalent Cu, the gap in r²SCAN with a U missed measured ones by 0.4 eV on average, and was from 1.0 too narrow to 0.4 too wide.", "r²SCAN+U can choose the wrong magnetic order, or give one to a crystal that really has none."], "caution": "The crystal's structure or ground state is in some doubt; see the notes after the results.", "structure": {"cell": {"a": 6.891, "b": 7.447, "c": 7.807, "alpha": 83.43, "beta": 71.77, "gamma": 84.48}, "sites": [["Rb", "2i", 0.3922, 0.7745, 0.219], ["Cu", "1a", 0, 0, 0], ["H", "2i", 0.115, 0.317, 0.7669], ["H", "2i", 0.1303, 0.1856, 0.6201], ["H", "2i", 0.2467, 0.4566, 0.0305], ["H", "2i", 0.443, 0.2299, 0.3984], ["P", "2i", 0.1711, 0.2303, 0.2366], ["P", "2i", 0.249, 0.6895, 0.756], ["O", "2i", 0.0543, 0.2132, 0.7433], ["O", "2i", 0.0684, 0.7292, 0.6631], ["O", "2i", 0.1958, 0.1139, 0.0843], ["O", "2i", 0.2343, 0.8307, 0.8837], ["O", "2i", 0.2387, 0.4965, 0.8396], ["O", "2i", 0.2629, 0.4171, 0.1562], ["O", "2i", 0.2605, 0.1497, 0.3825], ["O", "2i", 0.4373, 0.7117, 0.5831]], "relaxed_in": "r²SCAN+U (U = 3 eV on Cu)", "starting_structure": "a calculated one from the Materials Project"}, "values": {"mean_charges_e": {"Rb": 0.92, "Cu": 1.39, "H": 0.65, "P": 3.87, "O": -1.49}, "charges_of_unlike_sites_e": {"H1": 0.62, "H2": 0.62, "H3": 0.67, "H4": 0.68, "O1": -1.25, "O2": -1.61, "O3": -1.52, "O4": -1.51, "O5": -1.54, "O6": -1.49, "O7": -1.53, "O8": -1.49}, "mean_basin_volumes_Å3": {"Rb": 27.0, "Cu": 9.2, "H": 1.6, "P": 2.9, "O": 17.4}}, "ground_state": {"method": "r²SCAN+U", "program": "our DFT code", "energy_above_hull_meV_per_atom": 3, "magnetic_order": "ferromagnetic", "kind_of_order_is_decided_in_this_method": false}, "notes_on_the_results": {"notes": ["The basins leave out 3% of the cell, where the density is under 0.001 electrons per bohr³.", "The remaining notes are on the crystal's structure and ground state.", "The magnetic order is undecided, since the lowest states are too close to rank with confidence."]}, "run_times": {"this_property": ["Our DFT code, r²SCAN+U single point with Bader charges (31 atoms, 140 k-points, spin-polarised): 1.8 min on 16 vCPUs (AMD EPYC)."]}}